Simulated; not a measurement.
{"formula": "SrSnO3", "space_group": "Imma", "property": "point defect", "of": {"defect": "Li on Sr's site"}, "method": {"name": "HSE06 supercell at one k-point, with the atoms relaxed from where r²SCAN left them after a search in PBEsol, and corrected for its size, with r²SCAN's changes of energy in a larger supercell of 130 atoms", "program": "VASP 6.6.1, with our DFT code for the band gap and the permittivities, and pydefect 0.10.1 for the correction", "known_error": "Only two deep acceptors' levels were checked, which were 0.06 and 0.13 eV deeper than measured; it binds localised holes less deeply than our study in r²SCAN, by up to 2 eV in the widest gaps; those tests had no larger supercell and no relaxation in the hybrid."}, "notes": ["Charges from +3 to −1 were calculated, in a supercell of 60 atoms whose images lie 9.9 Å apart. There, at one mean-value k-point, away from Γ, VASP relaxed 28 defect structures with PBEsol, and then, with r²SCAN, the best at each charge that the defect held. A relaxation stops, often at its first step in the second functional, once it is predicted to gain under 4 meV more in the first or 8 meV in the second, and that gain is counted. One that runs out of steps may have up to 50 meV left. The size correction (after Kumagai and Oba) uses a static permittivity of 13 to 22 by axis.", "This Li has no valence electron left to give once the defect's charge is −1, so at +1 the further holes are on the host's atoms. Only the nearest neighbours are listed, so longer bonds may be left out.", "The remaining notes are on the crystal's structure and ground state.", "The gap in r²SCAN is typically 20 to 30% too narrow, by our tests."], "caution": "Some of these results are doubtful; see the notes after them.", "structure": {"cell": {"a": 5.717, "b": 8.051, "c": 5.763}, "sites": [["Sr", "4e", 0, 0.25, 0.4927], ["Sn", "4a", 0, 0, 0], ["O", "4e", 0, 0.25, 0.9268], ["O", "8g", 0.25, 0.0402, 0.25]], "relaxed_in": "r²SCAN", "starting_structure": "a calculated one from the Materials Project"}, "values": {"host_band_gap_eV": 3.47, "stable_charges": null, "transition_levels": [{"charges": "+2/+1", "above_valence_band_eV": null, "below_conduction_band_eV": null}, {"charges": "+1/0", "above_valence_band_eV": null, "below_conduction_band_eV": null}, {"charges": "0/-1", "above_valence_band_eV": 0.67, "below_conduction_band_eV": 2.8}], "capture_of_a_carrier": {"charge_before": 0, "captures": "electron", "zero_phonon_line_eV": 2.8, "relaxation_energy_eV": 1.26, "mean_phonon_energy_meV": 50, "huang_rhys_factor": 25.4, "classical_barrier_to_nonradiative_capture_eV": 0.47, "emission_peak_if_radiative_eV": 1.54, "emission_width_at_300_K_eV": 0.68}}, "ground_state": {"method": "r²SCAN", "program": "our DFT code", "energy_above_hull_meV_per_atom": 0, "magnetic_order": "none"}, "notes_on_the_results": {"notes": ["The perfect crystal gains by a distortion that a defect or a carrier set off in another calculation, so it is probably unstable at 0 K, and these numbers are for the undistorted form.", "VASP then relaxed the perfect cell and five of the defect's structures in HSE06, on the same lattice. The perfect cell's atoms hardly moved. The valence-band top is the perfect cell's highest level, moved by r²SCAN's step from its k-point to the true top, and the gap of 3.5 eV is HSE06's by our DFT code. These values leave out spin–orbit coupling, which hardly changes the ground state's gap.", "The study in r²SCAN has these doubts. The closed shell at a charge of +1 came out unstable beside a stable open one, from whose structure it wasn't started. So a lower form or spin of it may have been missed, and its energy and levels aren't settled. By this method a hole also traps itself in the perfect crystal, by 0.40 eV, so no more than the rest of its depth binds it to the defect. The hybrid started only from its structures, so a level beside a charge of +1 isn't settled here either.", "With r²SCAN, VASP also relaxed the states that are stable or nearly so in a larger supercell, of 130 atoms whose images lie 12.7 Å apart, and corrected them likewise. That changed their energies by +0.04 eV at +2, −0.02 eV at +1, −0.03 eV at 0 and −0.01 eV at −1. HSE06 wasn't run in that cell, and its energies at those charges are given the same changes.", "As the Fermi level rises through the gap, the defect's charge seems to go from +2 to +1, then 0, then −1. (+2/+1) isn't settled, and came out 0.35 eV above the valence-band top and 3.12 eV below the conduction-band bottom. (+1/0) isn't settled, and came out 0.64 eV above the valence-band top and 2.83 eV below the conduction-band bottom. (0/−1) lies 0.67 eV above the valence-band top and 2.80 eV below the conduction-band bottom.", "Counting from the valence-band top, the study from r²SCAN's energies, in the same gap, has (+2/0) unsettled at 0.28 eV; (0/−1) at 0.97 eV. That study's energy at a charge of 0 isn't plain r²SCAN's, whose self-interaction tends to spread a carrier. The trapped hole's energy is taken from its orbital, as calculated in the same structure without that carrier. Not all of that study's levels are settled.", "At a charge of −1, it has 5 O at 2.18 to 2.51 Å, where Sr had 7 O at 2.50 to 2.90 Å (of which 3 O are now 3.26 to 3.30 Å away), and lies 0.7 Å off the site. At a charge of 0, with one unpaired electron and 79% of the atoms' spin on one O, it has 5 O at 2.17 to 2.39 Å, where Sr had 7 O at 2.50 to 2.90 Å (of which 3 O are now 3.32 to 3.48 Å away), and lies 0.9 Å off the site. At a charge of +1, it has 5 O at 2.09 to 2.99 Å, where Sr had 7 O at 2.50 to 2.90 Å (of which 2 O are now 3.03 to 3.43 Å away), and lies 0.6 Å off the site, and one O atom has moved 1.3 Å off its site, and two O have formed a bond of 1.51 Å. At a charge of +2, with one unpaired electron and 89% of the atoms' spin on two O, it has 6 O at 2.06 to 2.57 Å, where Sr had 7 O at 2.50 to 2.90 Å (of which 1 O is now 4.03 Å away), and lies 0.7 Å off the site, and 2 O atoms have moved 1.0 to 1.1 Å towards the defect's site, and two O have formed a bond of 1.32 Å.", "At a charge of +3 the run of a structure that isn't among the stable ones in r²SCAN didn't finish soundly, and is left out.", "The defect's own relaxation in HSE06 gained 0.10 eV at +2, 0.02 eV at +1, 0.02 eV at 0 and 0.02 eV at −1. With self-interaction taken out, the study in r²SCAN traps a hole 0.97 eV from the valence-band top, at a charge of 0. Methods can differ by half an eV or more on such a carrier, even on one structure.", "At a charge of 0 the defect can capture an electron from the conduction-band bottom, which frees 2.80 eV. The atoms then move, by 3.0 amu^½ Å in mass-weighted distance, and give 1.26 eV to phonons, so the emission peaks at 1.54 eV. Of that relaxation, 0.36 eV is the correction for the cell's size, mostly for the ions' polarisation beyond it. The motion and its forces are only those within the cell. By the forces that set off that motion, the phonons' mean energy is 50 meV, and so the Huang–Rhys factor is 25. That makes the band 0.59 eV wide at half its height in the cold, and 0.68 eV at 300 K. The two states' parabolas cross 0.47 eV up, which is the classical barrier to capture without light. Any error in HSE06's gap passes into these energies. Stiff modes rule the phonons' mean energy, so the Huang–Rhys factor is a lower bound. In our one test, HSE06 put the emission of C in GaN 0.6 eV too low.", "HSE06 often makes so wide a gap too narrow, by a few tenths of an eV or, in the widest, by over 2 eV, so levels may lie further from one edge or both than is given, and one just inside the true gap may be missed.", "Another form of this crystal is 4 meV per atom lower, so this one may be unstable to a distortion that this supercell can't hold."]}, "run_times": {"this_property": ["Our DFT code, r²SCAN single point (10 atoms, 4×4×4 k-mesh): 7 s on 4 vCPUs (AMD EPYC).", "Our DFT code, HSE06 single point with band energies (10 atoms, 4×4×4 k-mesh, bands at 1 k-point): 32 s on 16 vCPUs (AMD EPYC).", "Our DFT code, r²SCAN single point with band energies (10 atoms, 5×5×5 k-mesh, bands at 4 k-points): 8 s on 4 vCPUs (AMD EPYC).", "Our DFT code, r²SCAN DFPT Γ-point phonons, permittivity and Born charges with their ground state (10 atoms, 5×5×5 k-mesh, further k-points of its own for the field's response): 25 s on 16 vCPUs (AMD EPYC).", "pydefect, finite-size charge corrections, 47 runs: 2 to 3 s each on 4 vCPUs, summing to 1.8 min.", "Its runs, timed or not, include those on the perfect crystal, and the semilocal search for the defect's structures."]}}